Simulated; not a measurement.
{"formula": "Nb5Si3", "space_group": "I4/mcm", "property": "relaxed structure and ground state", "method": {"name": "B3LYP", "program": "dft", "in_general": "The crystal is relaxed with density functional theory in a plane-wave PAW code, using B3LYP, a hybrid functional that was fitted to molecules, with a fifth of exact exchange, with spin. DFT starts from a learned potential's guess (PET-MAD or PET-OMat) where that lies near the starting structure, and from the starting structure too where the guess goes far. A few collinear magnetic orders are tried wherever a moment survives, and the relaxation keeps the starting symmetry unless such an order lowers it. All this is at 0 K, for perfectly ordered crystals, without zero-point energy, spin–orbit coupling, a Hubbard U or long-range dispersion forces. Here r²SCAN relaxes each crystal first and searches its magnetic orders. B3LYP then relaxes it again on a coarser k-mesh, and its energy is corrected to the usual mesh by the change that r²SCAN shows between the two. In HSE06, where we tested it, that leaves an error of about 2 meV per atom in an insulator, and up to 20 in a metal. Where both functionals give a crystal no moments and a gap of over 0.15 eV, and r²SCAN shows that the coarser mesh displaces its structure, that is corrected in the same way."}, "notes": ["B3LYP began from r²SCAN's result, and ran on a coarser k-mesh. Its energy is corrected to the usual mesh by the change that r²SCAN shows between the two, which in a metal leaves it uncertain by 5 to 20 meV per atom."], "values": {"volume_Å3_per_atom": 16.41, "density_g_per_cm3": 6.94, "formation_energy_eV_per_atom": -0.631, "band_gap_eV": 0.0, "magnetic_order": "none"}, "structure": {"cell": {"a": 6.618, "c": 11.992}, "sites": [["Nb", "4c", 0, 0, 0], ["Nb", "16l", 0.1669, 0.6669, 0.149], ["Si", "4a", 0, 0, 0.25], ["Si", "8h", 0.3709, 0.8709, 0]], "relaxed_in": "B3LYP", "starting_structure": "a measured one from the Crystallography Open Database", "before_relaxation": {"space_group": "I4/mcm", "cell": {"a": 6.57, "c": 11.884}, "sites": [["Nb", "4c", 0, 0, 0], ["Nb", "16l", 0.166, 0.666, 0.15], ["Si", "4a", 0, 0, 0.25], ["Si", "8h", 0.375, 0.875, 0]]}}, "measured": ["Measured at an unlisted temperature: a = 6.570 Å and c = 11.884 Å (Monatshefte für Chemie 86, 859, 1955; COD 1528784). The relaxed volume is 2.4% larger. In the measured cell, the relaxed fractional coordinates put every atom within 0.04 Å of its measured place. One Si atom's nearest Si in the measured crystal lies at 2.32 Å, and in the relaxed one those two lie 2.42 Å apart. Either the calculation or the measurement may be at fault, since published coordinates are often much less sure than the cell."], "notes_on_the_results": {"notes": ["Relaxed Nb₅Si₃: space group I4/mcm, 16 atoms in the primitive cell, 16.41 Å³ per atom, 6.94 g/cm³", "Neighbours: Nb1 has 6 Si (4 at 2.60 and 2 at 3.00 Å) and 8 Nb at 3.05 Å. Nb2 has 5 Si (1 at 2.61, 2 at 2.66 and 2 at 2.75 Å) and 11 Nb at 2.88 to 3.57 Å. Si1 has 10 Nb (8 at 2.75 and 2 at 3.00 Å). Si2 has 1 Si at 2.42 Å and 8 Nb (2 at 2.60, 2 at 2.61 and 4 at 2.66 Å).", "Formation energy: −0.631 eV per atom, from bcc Nb (space group Im-3m) and Si (space group Fd-3m).", "Magnetism: no moments. No lower state with moments came from a search in r²SCAN, or from a start with high spins in B3LYP.", "r²SCAN had relaxed the crystal to 16.11 Å³ per atom.", "Band gap (B3LYP): none, so it is a metal."]}, "run_times": {"this_calculation": ["r²SCAN single point, 5 runs (16 atoms): from 7 s (147 k-points, light settings) to 16 s (75 k-points) on 4 vCPUs, summing to 62 s.", "r²SCAN single point, 2 runs (16 atoms, 432 k-points): 6 to 13 s each on 16 vCPUs.", "r²SCAN relaxation (16 atoms, 144 k-points, 5 steps): 7 s on 16 vCPUs (AMD EPYC).", "B3LYP single point, 3 runs (16 atoms, 75 k-points): from 64 s to 3.3 min (spin-polarised) on 16 vCPUs (AMD EPYC), summing to 7.0 min.", "B3LYP relaxation (16 atoms, 75 k-points, 7 steps): 4.6 min on 16 vCPUs (AMD EPYC).", "Together these used 3.3 vCPU-hours."]}}